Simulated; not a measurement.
{"step": "Al(CH2CHCH2)(C2H5)* → Al(C2H5)* + CH2CHCH2*", "face": "Ni₂Al₃(10-11)", "about": "Part of a network of reactions for the thermal atomic layer deposition of Ni2Al3 on itself. The slab was cut from the crystal at rev-vdW-DF2's lattice (a = 4.023, c = 4.895 Å), and is 8.5 Å thick, with its lowest 56% of atoms held and Al outermost. In rev-vdW-DF2 it had the lowest surface energy of 27 endings of 9 low-index faces that aren't polar, each in its smallest cell, at chemical potentials midway between those of the film's equilibria with its two neighbouring solids. In rev-vdW-DF2's tests of this slab with Cl, CO and an adatom, a finer k-mesh than the energies' moved an energy of adsorption by up to 0.01 eV (0.9%), a wider cell (where the site was the same) by 0.01 eV (0.9%), and more held layers by 0.04 eV (2.9%), where the percentages are of those energies' mean size.", "method": "Plane-wave PAW DFT in our DFT code. rev-vdW-DF2 made the structures and vibrations, from starts that learned potentials proposed, and r²SCAN+rVV10, optB88-vdW and RPBE are single points on those structures. optB88-vdW is close kin to rev-vdW-DF2, so their agreement shows little, and RPBE has no dispersion, so it binds large fragments too weakly. A star marks what is adsorbed. Each fragment is alone in its cell on a clean face, where a film that grows is crowded and rough. Energies are electronic, with no zero-point energy unless they say so. The slab is Al60Ni30, with its lowest 50 atoms held, in a cell of 1.21 nm² by 27.5 Å, with a dipole correction. Its k-mesh is 2×2 shifted for structures and 3×3 for energies, which are extrapolated from a Gaussian smearing of 0.2 eV. Each energy had a search for lower electronic states. rev-vdW-DF2's also tested for a magnet, and the other methods have spin only where it found one. Wavenumbers are with the slab held still, so by the reduced mass the stretch of a bond to one of its atoms is too low, by up to about half where that atom is much the lighter. Reactants and products are each at their lowest found, and apart, from runs that aren't among those timed here. Atoms count as bonded within 1.22 times the sum of their covalent radii plus 0.1 Å, and hollows of different stacking aren't told apart.", "search": "The learned potential PET-MAD began 32 scans, and refined the lowest, which it also tried at 24 other places. Another learned potential climbed from 32 copies of the lowest tops. DFT tried 2 of the lowest paths, and a lower one may exist. Moves between sites and conformers are taken to be faster than the step. One calculator jumped between all these structures, which is the likely cause of any warning on its trajectory's energy.", "known_errors": ["Against 15 barriers of small molecules on Ru, Rh, Ir and NiAl, derived from measurements (three are those of functionals that match molecular beams, one of them RPBE), the mean absolute error was 0.41 eV (46% of the mean size) in rev-vdW-DF2, 0.50 (55%) in r²SCAN+rVV10, 0.35 (39%) in optB88-vdW and 0.16 (18%) in RPBE. On average rev-vdW-DF2 put the 7 from the gas 0.56 eV (77%) too low, the 5 splittings on the surface 0.29 eV (31%) too low and the 3 recombinations 0.28 eV (22%) too high. In rev-vdW-DF2, 29 differences between them of over 0.2 eV (0.87 on average) were 58% off, and 86% had the right sign. So rev-vdW-DF2 missed our pass mark (0.2 eV and 25%, with differences under 50% off and 85% right in sign). RPBE met it. Trends between faces are barely tested. No measured case had a halogen, a precursor or a large ligand, or was on Mo or a silicide.", "In all 26 whole reactions that were checked against tabulated enthalpies (of metal halides, carbonyls and RuO₄), all four methods put the way from the gaseous precursor to the film too far uphill, by a mean 1.6 to 1.9 eV a molecule (47% to 57% of the mean size). Their spread doesn't show this error, and how it's shared among the steps is unknown.", "A random 162 steps were searched again on PET-MAD alone, about three times as hard and from another seed. In rev-vdW-DF2 its top was over 0.1 eV lower (about 14% of a typical barrier) in 24, and that much higher in 11. Only 10 of the lower ones were converged saddles that lead to the products, and those were at most 0.5 eV lower.", "As a test of the program alone, VASP made r²SCAN+rVV10 single points on the same structures for 1099 steps of smaller fragments without spin. Its barriers differed from our DFT code's by a mean 0.004 eV (0.6% of their mean size), and by at most 0.03."], "outcome": "The top is a saddle that was converged on DFT's forces, with a negative curvature along its mode. DFT relaxations from its two sides gave the structures before and after it. Those could stop at 0.05 eV/Å, so either may be a shelf and no true minimum.", "top_above_the_reactants_eV": {"rev-vdW-DF2": 0.03, "r²SCAN+rVV10": 0.1, "optB88-vdW": 0.02, "RPBE": -0.01, "range": "0.11 eV, of values near zero (0.08 eV without RPBE)"}, "reaction_energy_eV": {"rev-vdW-DF2": -0.53, "r²SCAN+rVV10": -0.44, "optB88-vdW": -0.58, "RPBE": -0.71, "range": "0.27 eV, 48% of their mean size (0.14 eV without RPBE)", "signs": "agree"}, "rates": {"about": "By transition-state theory, at kT/h over the highest in free energy of the top and the two sides, with no tunnelling, diffusion or count of equivalent paths. Where two fragments meet, a constant is per site, and is to be multiplied by both coverages. The adsorbate's atoms vibrate harmonically on a rigid slab, with imaginary modes and those under 50 cm⁻¹ raised to that, which understates the entropy of what is loosely bound.", "°C": [200, 300, 400], "forward": {"rev-vdW-DF2_zero_point_change_to_the_top_eV": -0.01, "rev-vdW-DF2_prefactor_over_the_top_at_300_°C_per_s": "2.7e+12", "log10_rate_constant_per_s": {"rev-vdW-DF2": [12.1, 12.2, 12.3], "r²SCAN+rVV10": [11.4, 11.6, 11.7], "optB88-vdW": [12.3, 12.3, 12.3], "RPBE": [12.6, 12.6, 12.6], "range": [1.2, 1.0, 0.9], "range_without_RPBE": [0.9, 0.7, 0.6]}}, "backward": {"rev-vdW-DF2_zero_point_change_to_the_top_eV": -0.01, "rev-vdW-DF2_prefactor_over_the_top_at_300_°C_per_s": "1.9e+12", "log10_rate_constant_per_s": {"rev-vdW-DF2": [6.4, 7.4, 8.2], "r²SCAN+rVV10": [6.6, 7.6, 8.3], "optB88-vdW": [6.0, 7.1, 7.9], "RPBE": [4.9, 6.2, 7.1], "range": [1.7, 1.4, 1.2], "range_without_RPBE": [0.6, 0.5, 0.4]}}}, "in_rev-vdW-DF2": {"apart": {"Al(CH2CHCH2)(C2H5)*": "Al to 4 Al; C to 1 Al (×3)", "Al(C2H5)*": "Al to 4 Al", "CH2CHCH2*": "C to 1 Al (×3)"}, "along_the_path": {"before": {"eV_against_the_top_on_the_structures_mesh": -0.01, "parting_Al1–C12_Å": 2.46, "bonded": "Al to 4 Al; C to 1 Al (×3)"}, "top": {"eV_against_the_top_on_the_structures_mesh": 0.0, "parting_Al1–C12_Å": 2.73, "bonded": "Al to 4 Al; C to 1 Al (×3)"}, "after": {"eV_against_the_top_on_the_structures_mesh": -0.03, "parting_Al1–C12_Å": 3.19, "bonded": "Al to 4 Al; C to 1 Al (×3)"}}, "at_the_top": {"bonds_to_the_slab_Å": {"Al1–Al(s)": [2.65, 2.67, 2.68, 2.7], "C9–Al(s)": [2.05], "C12–Al(s)": [2.13], "C14–Al(s)": [2.05]}, "own_bonds_Å": {"Al1–C2": 1.99, "C2–C5": 1.54, "C9–C12": 1.54, "C12–C14": 1.54}, "bader_charge_e": -1.71, "bader_charges_e": {"Al1": 0.9, "C2": -0.65, "C5": 0.04, "C9": -0.62, "C12": -0.59, "C14": -0.62}, "work_function_eV": {"clean": 3.87, "with_it": 4.02}, "largest_move_of_a_slab_atom_Å": 0.32, "wavenumbers_cm-1": "37 54 74 123 126 135 162 180 209 235 276 356 370 446 486 568 576 601 611 774 898 932 960 964 980 1004 1063 1099 1154 1160 1207 1211 1353 1364 1367 1395 1443 1455 2876 2878 2910 2917 2920 2935 2940 2950 2974 2986", "structure_Å": "Al1 0.00 0.00 1.91; C2 -0.06 -0.31 3.87; H3 -0.80 -1.11 4.02; H4 -0.47 0.59 4.36; C5 1.29 -0.69 4.50; H6 1.70 -1.61 4.04; H7 1.19 -0.88 5.58; H8 2.04 0.10 4.38; C9 2.96 2.35 2.11; H10 3.33 3.19 2.73; H11 3.34 1.42 2.56; C12 1.42 2.33 2.13; H13 1.08 1.78 3.02; C14 0.71 3.70 2.11; H15 -0.29 3.60 2.57; H16 1.27 4.42 2.73; Al(s) 1.67 -1.02 0.04; Al(s) -1.67 0.97 0.05; Al(s) 1.02 1.67 0.13; Al(s) -0.98 -1.68 0.08; Al(s) 3.76 2.46 0.23; Al(s) 0.42 4.45 0.23"}}, "doubts": ["Some of these results are doubtful; see the notes after them."], "notes_on_the_results": {"doubts": ["On a rigid slab the saddle has no imaginary mode, so its lowest one is left out of the rates."]}, "run_times": ["a search for a fragment's poses with the learned potential PET-MAD (106 atoms): 1,337 s on 16 vCPUs (AMD EPYC).", "a search for a step's saddles with the learned potential PET-MAD (106 atoms): 1,309 s on 16 vCPUs (Intel Xeon).", "rev-vdW-DF2 search for a saddle and its ends in our DFT code, with the learned potential PET-MAD choosing the steps (106 atoms): 441 s on 16 vCPUs (AMD EPYC).", "rev-vdW-DF2 relaxation of a slab in our DFT code (90 atoms): 31 s on 16 vCPUs (AMD EPYC).", "rev-vdW-DF2 single point on a slab in our DFT code, with a search for lower electronic states, 3 runs (90 to 106 atoms): 22 to 587 s each on 16 vCPUs (AMD EPYC, Intel Xeon).", "r²SCAN+rVV10 single point on a slab in our DFT code, with a search for lower electronic states, 2 runs (90 to 106 atoms): 209 to 309 s each on 16 vCPUs (Intel Xeon).", "optB88-vdW single point on a slab in our DFT code, with a search for lower electronic states, 2 runs (90 to 106 atoms): 118 to 123 s each on 16 vCPUs (Intel Xeon).", "RPBE single point on a slab in our DFT code, with a search for lower electronic states, 2 runs (90 to 106 atoms): 134 to 205 s each on 16 vCPUs (Intel Xeon).", "searches for saddles and their ends with a learned potential, and not DFT (106 atoms): 26 s on one shared H100.", "rev-vdW-DF2 force constants of an adsorbate by finite differences in our DFT code, 3 runs (106 atoms): 556 to 1,538 s each on 16 vCPUs (AMD EPYC, Intel Xeon)."]}